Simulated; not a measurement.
{"formula": "Na3NiOs2O9", "space_group": "P-3m1", "property": "band gap", "method": {"name": "HSE06, without phonons or spin–orbit coupling", "program": "dft", "known_error": "In our tests HSE06 left no gap in two magnets that are measured to have one of about 1 eV or more."}, "notes": ["The calculation keeps the crystal's symmetry, so it could miss a gap that needs orbitals or charges to order, or atoms to pair.", "Spin–orbit coupling, which is left out, can open a gap in a partly filled 4d or 5d shell.", "An atomic sphere holds only a third to three quarters of a 4d or 5d ion's spin.", "The remaining notes are on the crystal's structure and ground state.", "A non-collinear magnetic order, of which none was calculated, may be lower.", "r²SCAN+U can choose the wrong magnetic order, or give one to a crystal that really has none."], "caution": "The crystal's structure or ground state is in some doubt; see the notes after the results.", "structure": {"cell": {"a": 5.412, "c": 6.7}, "sites": [["Na", "1a", 0, 0, 0], ["Na", "2d", "1/3", "2/3", 0.3491], ["Ni", "1b", 0, 0, 0.5], ["Os", "2d", "1/3", "2/3", 0.8302], ["O", "3e", 0.5, 0, 0], ["O", "6i", 0.171, 0.829, 0.6789]], "relaxed_in": "r²SCAN+U (U = 2.4 eV on Ni)", "starting_structure": "a calculated one from the Alexandria database"}, "values": {"band_gap_eV": 0.0, "sizes_of_the_largest_moments_within_atomic_spheres_μB": {"Ni": 1.76, "Os": 0.46, "O": 0.18}}, "ground_state": {"method": "r²SCAN+U", "program": "dft", "energy_above_hull_meV_per_atom": 48, "band_gap_eV": 0.0, "band_gap_with_spin_orbit_eV": 0.0, "magnetic_order": "antiferromagnetic"}, "notes_on_the_results": {"notes": ["The remaining notes are on the crystal's structure and ground state.", "In its magnetic order, a distortion strains the crystal by up to 0.2% and shifts atoms by up to 0.03 Å, which is averaged out in the structure that is given.", "The crystal comes out as a metal with its U, which suits insulators: a U favours moments, and an order of charges or orbitals that would open a gap can be missed.", "Spin–orbit coupling takes the ground state's density of states at the Fermi level from 0.18 to 0.27 per eV per atom."]}, "run_times": {"this_property": ["HSE06 single point with band energies (30 atoms, 48 k-points, bands at 11 k-points, spin-polarised): 3.5 min on 16 vCPUs (Intel Xeon).", "HSE06 single point with band energies (30 atoms, 48 k-points, bands at 11 k-points, spin-polarised): 3.0 min on 32 vCPUs (Intel Xeon).", "PBEsol+U single point, 4 runs (30 atoms, 8 k-points, spin-polarised): 6 to 26 s each on 4 vCPUs, summing to 51 s.", "PBEsol+U search for the lowest filling of the orbitals (30 atoms, 8 k-points, spin-polarised, light settings): 96 s on 4 vCPUs (AMD EPYC).", "Together these used 2.7 vCPU-hours."]}}